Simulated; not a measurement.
{"formula": "CsAuSe", "space_group": "Cmcm", "property": "infrared spectrum", "method": {"name": "r²SCAN+rVV10, from the harmonic vibrations at Γ and the Born charges, with the response to a field in r²SCAN", "program": "dft", "known_error": "In our tests of r²SCAN on 200 measured infrared and Raman lines of 41 crystals, half of the frequencies were within 1.6% and nine in ten within 7%, soft ones worst, but no intensity was compared with a measurement."}, "notes": ["By symmetry, the optical modes are 2Ag + 2B1g + 2B3g, seen in Raman spectra alone; 3B1u + 3B2u + 2B3u, seen in infrared spectra alone; and Au, seen in neither.", "Only a few kinds of bond are examined in naming a mode's motion, so it may also stretch others.", "The lines are at their harmonic, transverse frequencies. Stability away from Γ wasn't calculated. Intensities are areas, averaged over directions and for a mole of the formula as it's written. A relative one has the largest as 100, and is null where symmetry forbids the line. Brackets give the direction of the field that is absorbed. Only the main shares of the kinetic energy are given.", "The values leave out spin–orbit coupling.", "The remaining notes are on the crystal's structure and ground state.", "The gap in r²SCAN+rVV10 is typically 20 to 30% too narrow, by our tests.", "With spin–orbit coupling a gap in r²SCAN+rVV10 is usually too narrow, so it needn't be nearer the real one than the gap without."], "caution": "Some of these results are doubtful; see the notes after them.", "structure": {"cell": {"a": 7.095, "b": 8.64, "c": 6.821}, "sites": [["Cs", "4c", 0, 0.3722, 0.25], ["Au", "4a", 0, 0, 0], ["Se", "4c", 0, 0.799, 0.25]], "relaxed_in": "r²SCAN+rVV10", "starting_structure": "a measured one from the Crystallography Open Database"}, "values": {"infrared_active_lines": 8, "strongest_line_cm-1": 225, "its_intensity_km_per_mol": 49.6, "total_intensity_km_per_mol": 139, "highest_polar_longitudinal_frequency_cm-1": 240, "lines": [{"frequency_cm-1": 14, "symmetry": "B1g", "relative_intensity": null, "raman_active": true, "kinetic_energy": "Cs 59%, Se 41%"}, {"frequency_cm-1": 47, "symmetry": "Au", "relative_intensity": null, "raman_active": false, "kinetic_energy": "Au 100%"}, {"frequency_cm-1": 47, "symmetry": "B1u (∥ c)", "relative_intensity": 28, "raman_active": false, "kinetic_energy": "Cs 60%, Au 25%, Se 15%"}, {"frequency_cm-1": 58, "symmetry": "B3u (∥ a)", "relative_intensity": 20, "raman_active": false, "kinetic_energy": "Cs 51%, Au 47%"}, {"frequency_cm-1": 63, "symmetry": "B1u (∥ c)", "relative_intensity": 2, "raman_active": false, "kinetic_energy": "Au 86%"}, {"frequency_cm-1": 63, "symmetry": "Ag", "relative_intensity": null, "raman_active": true, "kinetic_energy": "Cs 100%"}, {"frequency_cm-1": 64, "symmetry": "B3g", "relative_intensity": null, "raman_active": true, "kinetic_energy": "Cs 100%"}, {"frequency_cm-1": 67, "symmetry": "B2u (∥ b)", "relative_intensity": 32, "raman_active": false, "kinetic_energy": "Cs 41%, Au 38%, Se 22%"}, {"frequency_cm-1": 71, "symmetry": "B2u (∥ b)", "relative_intensity": 9, "raman_active": false, "kinetic_energy": "Au 72%, Cs 27%"}, {"frequency_cm-1": 97, "symmetry": "B1g", "relative_intensity": null, "raman_active": true, "kinetic_energy": "Se 59%, Cs 41%"}, {"frequency_cm-1": 115, "symmetry": "B3u (∥ a)", "relative_intensity": 30, "raman_active": false, "kinetic_energy": "Se 78%, Cs 17%"}, {"frequency_cm-1": 194, "symmetry": "B3g", "relative_intensity": null, "raman_active": true, "kinetic_energy": "Se 100%", "motion": "stretches Au–Se"}, {"frequency_cm-1": 200, "symmetry": "Ag", "relative_intensity": null, "raman_active": true, "kinetic_energy": "Se 100%", "motion": "stretches Au–Se"}, {"frequency_cm-1": 225, "symmetry": "B1u (∥ c)", "relative_intensity": 100, "raman_active": false, "kinetic_energy": "Se 59%, Au 41%", "motion": "stretches Au–Se"}, {"frequency_cm-1": 233, "symmetry": "B2u (∥ b)", "relative_intensity": 59, "raman_active": false, "kinetic_energy": "Se 58%, Au 42%", "motion": "stretches Au–Se"}]}, "ground_state": {"method": "r²SCAN+rVV10", "program": "dft", "energy_above_hull_meV_per_atom": 0, "magnetic_order": "none"}, "notes_on_the_results": {"notes": ["The Born charges, as means over directions and each element's atoms, are 1.33 for Cs, 0.12 for Au and −1.45 for Se. A line's dipole needn't follow from the mean Born charges, since their principal values run from −0.57 to 1.45 for Au and from −1.89 to −0.83 for Se.", "The lowest vibration at Γ, at 14 cm⁻¹, is too near zero to tell whether the crystal would distort.", "The remaining notes are on the crystal's structure and ground state.", "Learned potentials relaxed some other structures of this formula and put them higher, and DFT didn't calculate them, so one may still be lower."]}, "run_times": {"this_property": ["r²SCAN+rVV10 finite-difference Γ-point phonons with their ground state (6 atoms, 72 k-points): 30 s on 16 vCPUs (AMD EPYC).", "r²SCAN DFPT permittivity and Born charges with their ground state (6 atoms, 72 k-points, further k-points of its own for the field's response): 19 s on 16 vCPUs (AMD EPYC).", "Together these used 13 vCPU-minutes."]}}